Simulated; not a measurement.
{"formula": "Sc4TiN4", "space_group": "I4/m", "property": "relaxed structure and formation energy", "method": {"name": "r²SCAN", "program": "dft", "known_error": "On compounds other than oxides and halides in our tests, it missed measured formation enthalpies by 0.06 eV per atom and volumes by 1.6% on average. Its competing phases and elements may have used any of our builds. Put on one zero, their energies agreed within 0.13 meV per atom in nine of ten, but about one magnetic run in fifty ended in another state."}, "notes": ["A learned potential took the relaxation's first steps, and DFT finished it. No distortion of lower symmetry was looked for, except any that an order of spins or orbitals brings, so the crystal may be unstable against one.", "The hull is built from a list of measured and predicted phases of these elements, in the same method. Most of those were relaxed by a learned potential and then loosely by DFT, which in a few left the potential's cell as it was.", "In our tests the cohesive energies of 22 transition metals missed by 0.4 eV per atom on average, and a compound carries its elements' errors in proportion.", "The states at the Fermi level are averaged over about 0.1 eV.", "The formation energy is relative to hcp Sc (ferromagnetic in r²SCAN, unlike the real metal; the moments lower that metal by about 40 meV per Sc atom), ω-Ti (lower in r²SCAN than its usual form) and N₂ molecules.", "Our list of phases has no other structure of this formula, so none was compared."], "structure": {"cell": {"a": 7.015, "c": 4.5}, "sites": [["Sc", "8h", 0.1901, 0.3911, 0], ["Ti", "2a", 0, 0, 0], ["N", "8h", 0.0957, 0.7103, 0]], "relaxed_in": "r²SCAN", "before_relaxation": {"source": "a calculated one from the Alexandria database", "space_group": "I4/m", "cell": {"a": 7.045, "c": 4.519}, "sites": [["Sc", "8h", 0.1901, 0.3912, 0], ["Ti", "2a", 0, 0, 0], ["N", "8h", 0.0957, 0.7104, 0]]}}, "values": {"formation_energy_eV_per_atom": -1.882, "energy_above_hull_meV_per_atom": 69, "cohesive_energy_eV_per_atom": 6.32, "band_gap_eV": 0.0, "states_at_fermi_level_per_eV_per_atom": 0.34, "unenhanced_sommerfeld_coefficient_mJ_per_K2_per_mol_of_atoms": 0.81, "density_g_per_cm3": 4.26, "volume_Å3_per_atom": 12.3, "magnetic_order": "none", "dimensions_of_bonding": 3, "is_polar": false, "nearest_neighbours_Å": {"Sc–N": 2.13, "Ti–N": 2.14}, "neighbours": {"Sc": "5 N at 2.13 to 2.34 Å, 3 Ti (1 at 3.05 and 2 at 3.22 Å) and 9 Sc at 3.07 to 3.26 Å", "Ti": "4 N at 2.14 Å and 12 Sc (4 at 3.05 and 8 at 3.22 Å)", "N": "5 Sc at 2.13 to 2.34 Å and 1 Ti at 2.14 Å"}, "lowest_mixture_of_other_formulas": [{"formula": "Sc6N5", "space_group": "C2/m", "share_of_atoms": 0.611, "formation_energy_eV_per_atom": -2.002, "structure_is_from": "Alexandria"}, {"formula": "ScN", "space_group": "Fm-3m", "share_of_atoms": 0.222, "formation_energy_eV_per_atom": -2.18, "structure_is_from": "the Materials Project"}, {"formula": "Ti2N", "space_group": "P4_2/mnm", "share_of_atoms": 0.167, "formation_energy_eV_per_atom": -1.458, "structure_is_from": "the Materials Project"}], "energy_above_that_mixture_meV_per_atom": 69}, "notes_on_the_results": {"notes": ["Through its 5 N, Sc shares edges with 7 Sc and 1 Ti, and corners with 6 Sc (Sc–N–Sc 92 to 179°) and 3 Ti. Through its 4 N, Ti shares edges with 4 Sc, and corners with 12 Sc.", "No lower state came from starting with parallel or opposed spins."]}, "run_times": {"relaxation_and_ground_state": ["The learned potential PET-MAD, first guess at the structure, which DFT may not use (9 atoms): 11 s on 4 vCPUs (AMD EPYC).", "r²SCAN single point, 10 runs: from 5 s (9 atoms, 320 k-points, light settings) to 43 s (18 atoms, 180 k-points, spin-polarised, light settings) on 4 vCPUs, summing to 2.8 min.", "r²SCAN relaxation (9 atoms, 360 k-points, 5 steps): 5 s on 16 vCPUs (AMD EPYC).", "r²SCAN single point with band energies (9 atoms, 384 k-points, bands at 282 k-points): 20 s on 4 vCPUs (Intel Xeon 6975P-C).", "Together these used 14 vCPU-minutes."]}}